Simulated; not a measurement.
{"title": "Diffusion of Na through CsCl-type RuSi, by Ru vacancies", "series": ["Guests in CsCl-type RuSi, on the Ru site", "Na in silicides, on a metal's site"], "method": "Plane-wave PAW DFT in our DFT code, in a neutral periodic cell of the ideal crystal, of fixed size, at 0 K, with no zero-point energy or spin–orbit coupling. The learned potential PET-OMat-S 1.0 proposed starting structures, and gives none of the values. r²SCAN relaxed them with quicker settings: a 2×2×2 k-mesh, a smearing of 0.2 eV, coarser grids, larger cores for a host's late metals, and plane waves that fade out around 390 eV. r²SCAN's energies are single points at those structures, on a 6×6×6 mesh (interpolated from a coarser one) with that cutoff at 450 eV and a search for lower electronic and magnetic states, and are extrapolated from a smearing of 0.1 eV to none. PBEsol, RPBE and optB86b-vdW gave single points on the coarse mesh, with spin only where r²SCAN has moments and with those structures stretched to each one's own lattice, and take r²SCAN's correction for the mesh.", "search": "The potential found 7 forms and tried 41 paths between them. r²SCAN then made 8 relaxations, screened the saddles that could matter by single points, and made 4 climbing-image elastic bands, from bent starts. No saddle's vibrations were calculated. The search allows one vacancy, within 5.3 Å of the guest, and at most one host atom on a wrong site, so it leaves out clusters of vacancies. This is diffusion through the perfect lattice, while in a real film grain boundaries are often much faster.", "definitions": "The migration barrier is the highest saddle of the lowest path found on which the guest can travel without end, over the defect's lowest form. The pair has to travel as a whole, so the vacancy must also get round the guest, or leave it and come back. A binding energy is positive where the two attract. The activation energies are the highest saddle over the lone guest on its site, with and without the cost of making the vacancy, and hold at low temperature while few guests are paired. But where a vacancy costs less than the binding energy, most guests on these sites are paired in equilibrium, so the one with equilibrium vacancies counts from the pair, and equals the migration barrier. Clusters aren't allowed for. A guest that prefers another sort of site has to pay that difference too. A removed host atom goes to a reservoir at either of two limits. Each is where the host meets that pure element (hexagonal close-packed Ru; diamond-cubic Si) or, if that comes first, where the other element's vacancies cost nothing. Each method has its own limits, which are named as in r²SCAN. These are outer bounds, which ignore antisites, the host's other compounds and any that the guest would form. A relaxation volume is by how much the defect would swell a free crystal, and directions are on the conventional cell's three axes.", "known_errors": "Against measurements, the main method's activation energies with equilibrium vacancies, taken at a pure element's chemical potential or midway between the two and not at these records' narrower limits, were 51% off on average (2.25 eV, and at worst 101% too high, for Mo in MoSi₂) for 10 cases in TiC, ZrC, NbC, NiAl, MoSi₂, TiSi₂, CoSi₂ and TiN, and 9 were too high. That misses our mark for the values. The other functionals erred alike. The cell's size and the search's limits explain a part. The rest, which wasn't tested, is probably that real samples are off stoichiometry, and diffuse by clusters of defects or along boundaries. So diffusion in a real film may be many decades faster. The barrier wasn't checked apart from the other terms. In tests, a final mesh 1.6 times as dense moved 9 barriers by 0.01 eV on average (0.4% of their size, and 0.03 eV at most), and 21 vacancies' formation energies by 0.03 eV on average (1.4% of their size, and 0.13 eV at most). Cells of twice the size moved 14 barriers by 0.09 eV on average (3.0% of their size, and 0.39 eV at most), and 12 vacancies' formation energies by 0.07 eV on average (2.3% of their size, and 0.29 eV at most). VASP in our DFT code's place moved 7 barriers by 0.01 eV on average (0.3% of their size, and 0.02 eV at most), and 4 vacancies' formation energies by 0.01 eV on average (0.3% of their size, and 0.02 eV at most). The search can miss a lower path or form. Of 53 routes that a test searched again, twice as hard and with other potentials, 4 ended with a saddle or a resting form over 0.1 eV lower, and 2 with one that much higher, by up to 23% of the barrier. Binding energies are less sure in proportion. The denser mesh moved 7 of them by 0.03 eV on average (9% of their size, and 0.06 eV at most), and the larger cells moved 10 by 0.04 eV (10%, and 0.14 eV at most).", "doubts": ["Some of these results are doubtful; see the notes after them."], "host": {"name": "CsCl-type RuSi", "structure": "CsCl type", "space_group": "Pm-3m (221)", "r²SCAN lattice constants, Å": [2.914, 2.914, 2.914], "r²SCAN bulk modulus, GPa": 279, "supercell": "108 sites, at least 12.36 Å from their images", "formation energy, eV per atom": {"r²SCAN": -0.65, "PBEsol": -0.71, "RPBE": -0.6, "optB86b-vdW": -0.59}, "r²SCAN mean Bader charges, e": {"Ru": -0.78, "Si": 0.78}, "r²SCAN chemical potentials, in eV from the pure elements'": {"Si-rich": {"Ru": -1.3, "Si": 0.0}}}, "values": {"migration barrier, eV": {"r²SCAN": 3.82, "PBEsol": 3.69, "RPBE": 3.32, "optB86b-vdW": 3.49}, "vacancy's formation energy, eV": {"against pure Ru": {"r²SCAN": 1.98, "PBEsol": 2.03, "RPBE": 1.86, "optB86b-vdW": 1.89}, "Ru-rich (where Si vacancies cost nothing)": {"PBEsol": 1.52, "RPBE": 1.13, "optB86b-vdW": 1.31}, "Si-rich": {"r²SCAN": 0.68, "PBEsol": 0.6, "RPBE": 0.66, "optB86b-vdW": 0.71}}, "activation energy with equilibrium vacancies, eV": {"Ru-rich (where Si vacancies cost nothing)": {"r²SCAN": 4.51, "PBEsol": 5.0, "RPBE": 4.24, "optB86b-vdW": 4.6}, "Si-rich": {"r²SCAN": 4.24, "PBEsol": 4.08, "RPBE": 3.77, "optB86b-vdW": 4.0}}, "binding energy of the lowest pair, eV": {"r²SCAN": 0.26, "PBEsol": 0.21, "RPBE": 0.2, "optB86b-vdW": 0.2}, "activation energy at a fixed concentration of vacancies, eV": {"r²SCAN": 3.56, "PBEsol": 3.48, "RPBE": 3.11, "optB86b-vdW": 3.29}, "r²SCAN binding energy of a pair 5.05 Å apart, partly with the quicker settings, eV": 0.09, "the path's highest hop that moves the guest": {"in which": "the guest moves 2.53 Å", "its top over the lowest pair, eV": {"r²SCAN": 1.31, "PBEsol": 1.34, "RPBE": 1.15, "optB86b-vdW": 1.31}}, "directions": "That barrier is for travel in all three dimensions."}, "rates": {"about": "Each is log₁₀ of a rate in s⁻¹, as ν exp(−E/kT) with that functional's energy. ν is 4.4 THz, the frequency in a sine-shaped well of the limiting hop's r²SCAN height, length and mass. That leaves out the entropy and the number of equivalent hops, which can add two or more decades, and an error of 0.1 eV is 0.75 decades at 400 °C.", "one pair's passages over the highest saddle": {"100 °C": {"r²SCAN": -38.9, "PBEsol": -37.2, "RPBE": -32.1, "optB86b-vdW": -34.5}, "400 °C": {"r²SCAN": -15.9, "PBEsol": -15.0, "RPBE": -12.2, "optB86b-vdW": -13.5}, "800 °C": {"r²SCAN": -5.3, "PBEsol": -4.7, "RPBE": -2.9, "optB86b-vdW": -3.8}}}, "the lowest form, in r²SCAN": {"form": "The guest is on a site of Ru, 0.06 Å from its centre. Empty site: Ru (4.1 Å from the guest).", "guest's nearest atoms' distances, Å": {"Si": [2.59, 2.59, 2.59, 2.59, 2.62, 2.62, 2.63, 2.63], "Ru": [2.91, 2.91, 2.92, 2.92, 2.95, 2.96]}, "guest's Bader charge, e": 0.75, "guest's Bader volume, Å³": 6.0, "guest's moment, μB": 0.0, "relaxation volume, Å³": -0.3, "atoms around the guest (x y z from it, Å)": "Si -1.54 1.50 1.45; Si -1.53 -1.51 1.45; Si 1.45 1.50 -1.54; Si 1.45 -1.50 -1.54; Si 1.59 -1.35 1.58; Si 1.59 1.35 1.58; Si -1.53 -1.48 -1.54; Si -1.53 1.48 -1.54; Ru 2.91 0.00 -0.06; Ru -0.05 0.00 2.91; Ru -0.06 2.92 -0.06; Ru -0.06 -2.92 -0.06; Ru -2.95 0.00 -0.05; Ru -0.04 0.00 -2.96"}, "the highest saddle, in r²SCAN": {"on a hop in which": "an atom of Ru moves 2.9 Å", "that atom's nearest atoms' distances, Å": {"Si": [2.29, 2.29, 2.31, 2.32]}, "guest's nearest atoms' distances, Å": {"Si": [2.56, 2.56, 2.59, 2.59, 2.65, 2.65, 2.66, 2.66], "Ru": [2.88, 2.94, 2.94, 2.94, 3.09, 3.11]}, "guest's Bader charge, e": 0.75, "guest's Bader volume, Å³": 6.1, "guest's moment, μB": 0.0, "relaxation volume, Å³": 9.2, "atoms around the guest (x y z from it, Å)": "Si 1.54 1.68 1.16; Si 1.54 -1.68 1.17; Si -1.57 -1.56 1.33; Si -1.57 1.56 1.33; Si 1.47 -1.46 -1.66; Si 1.47 1.46 -1.66; Si -1.46 -1.47 -1.67; Si -1.46 1.47 -1.67; Ru -2.88 0.00 -0.16; Ru 0.00 -2.93 -0.19; Ru 0.00 2.93 -0.20; Ru 2.94 0.00 -0.13; Ru 1.41 0.01 2.75; Ru 0.02 0.00 -3.11"}, "path": {"about": "Energies here are r²SCAN's with the quicker settings, over form A, which is the lowest with the final ones. These hops can be repeated without end, and each round advances the guest by 2.06 Å along [1 0 -1] on average.", "forms": {"A": {"energy, eV": 0.0, "form": "The guest is on a site of Ru, 0.06 Å from its centre. Empty site: Ru (4.1 Å from the guest)."}, "B": {"energy, eV": 0.34, "form": "The guest is on a site of Ru, 0.19 Å from its centre. Empty site: Ru (2.7 Å from the guest)."}}, "hops": [{"from": "A", "to": "B", "in which": "an atom of Ru moves 2.9 Å"}, {"from": "B", "to": "B", "in which": "the guest moves 2.53 Å", "top, eV": 1.1}, {"from": "B", "to": "A", "in which": "an atom of Ru moves 2.9 Å"}]}, "notes_on_the_results": {"doubts": ["A host atom's hop limits the path, and atoms can take wrong sites well under its top. Cycles with two host atoms on wrong sites weren't tried, so the barrier is an upper bound."]}, "run_times": ["r²SCAN relaxation of the perfect supercell, in our DFT code (108 atoms): 90 s on 16 vCPUs (Intel Xeon).", "r²SCAN single points at the full cutoff, on the fine mesh with a search for lower electronic states, and on the coarse mesh, in our DFT code, 6 runs (107 to 108 atoms): 40 to 54 s each on one H100.", "single points in PBEsol, RPBE, optB86b-vdW, in our DFT code, 4 runs (107 to 108 atoms): 9 to 21 s each on one H100.", "relaxations of a reference crystal or molecule in each functional, in our DFT code, 8 runs (2 to 8 atoms): 6 to 15 s each on 8 vCPUs (AMD EPYC).", "a search for forms and paths with the learned potential PET-OMat-S 1.0, which only proposes structures (107 atoms): 494 s on 8 vCPUs (Intel Xeon).", "a stretch of the search for the lowest path, which is many r²SCAN relaxations and elastic bands, in our DFT code (107 atoms): 90 s on one H100.", "a search for single sites' forms with the learned potential PET-OMat-S 1.0, which only proposes structures, 2 runs (107 to 108 atoms): 47 to 286 s each on 4 vCPUs (AMD EPYC, Intel Xeon).", "r²SCAN relaxations of one site, in our DFT code, 2 runs (107 to 108 atoms): 31 to 37 s each on 8 vCPUs (AMD EPYC)."]}